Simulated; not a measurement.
{"formula": "LiCe2Ir4Si3", "space_group": "P-4m2", "property": "plasma frequency and Fermi velocity", "method": {"name": "r²SCAN", "program": "The DFT code and BoltzTraP2 26.3.1", "known_error": "In our tests on 28 metals, its plasma frequencies missed the measured ones by 13% in the median and were mostly too high, most of all in the magnets Fe and FeSn, at 1.7 and 2.6 times the measured."}, "notes": ["BoltzTraP2 interpolated the bands from 312 irreducible k-points. The sums over the Fermi surface are at 300 K, without spin–orbit coupling. The plasma frequency is Drude's, unscreened. All electrons are taken to have one mean free path λ, which isn't calculated. Correlations that make electrons heavier are left out.", "These are the figures of the magnetic order that is given, and can change much with that order.", "Where Ce's 4f states lie at the Fermi level, their correlation can make the real velocity and plasma frequency far lower.", "The remaining notes are on the crystal's structure and ground state.", "r²SCAN leaves the 4f electron of trivalent Ce at the Fermi level, which can make an insulator a metal. A partly filled 4f shell has several states in r²SCAN, and a calculation can end in one that is up to 0.1 eV per atom above the lowest.", "r²SCAN can give a metal moments that are too large, or that the real one lacks, and can choose the wrong order."], "caution": "The crystal's structure or ground state is in some doubt; see the notes after the results.", "values": {"plasma_frequency_eV": 2.68, "rms_fermi_velocity_1e5_m_per_s": 2.11, "resistivity_times_mean_free_path_1e-16_ohm_m2": 18.0, "lowest_plasma_frequency_eV": 2.47, "highest_plasma_frequency_eV": 2.78, "resistivity_times_mean_free_path_along_best_axis_1e-16_ohm_m2": 17.2, "resistivity_times_mean_free_path_along_worst_axis_1e-16_ohm_m2": 20.1, "spin_polarisation_of_current_percent": -43}, "structure": {"cell": {"a": 4.096, "c": 10.122}, "sites": [["Li", "1a", 0, 0, 0], ["Ce", "2g", 0, 0.5, 0.2426], ["Ir", "1c", 0.5, 0.5, 0.5], ["Ir", "1d", 0, 0, 0.5], ["Ir", "2g", 0, 0.5, 0.8615], ["Si", "1b", 0.5, 0.5, 0], ["Si", "2g", 0, 0.5, 0.6256]], "relaxed_in": "r²SCAN", "starting_structure": "a calculated one from the Alexandria database"}, "ground_state": {"method": "r²SCAN", "program": "dft", "energy_above_hull_meV_per_atom": 0, "magnetic_order": "ferromagnetic", "kind_of_order_is_decided_in_this_method": false}, "notes_on_the_results": {"notes": ["The plasma frequency is 2.78 eV in the ab plane and 2.47 along c, with a root mean square of 2.68.", "The resistivity times λ is 17.2 × 10⁻¹⁶ Ω m² in the ab plane and 20.1 along c, with a harmonic mean of 18.0.", "The mean plasma frequency is 1.43 eV for the majority spin and 2.27 eV for the minority spin, which add in squares. In these sums the two spins have 0.76 and 0.29 states per eV and atom, with root-mean-square velocities of 1.32 and 3.40 × 10⁵ m/s. With one relaxation time, the current's spin polarisation is 43%, in favour of the minority spin.", "The remaining notes are on the crystal's structure and ground state.", "The magnetic order is undecided, since the lowest states are too close to rank with confidence."]}, "run_times": {"this_property": ["r²SCAN single point with band energies, 5 runs (10 atoms, 576 k-points, spin-polarised): from 36 s (bands at 135 k-points) to 82 s (bands at 320 k-points) on 16 vCPUs (Intel Xeon), summing to 4.4 min.", "BoltzTraP2, band interpolation and Boltzmann transport, 3 runs (10 atoms): from 4 s (14 bands, 135 irreducible k-points) to 5 s (15 bands, 312 irreducible k-points) on 4 vCPUs (AMD EPYC), summing to 14 s.", "Together these used 71 vCPU-minutes."]}}